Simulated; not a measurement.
{"formula": "Na(H2SeO3)(HSeO3)", "space_group": "Pc", "property": "spin–orbit splittings at the band edges", "method": {"name": "r²SCAN with spin–orbit coupling", "program": "dft", "known_error": "In our tests on 11 semiconductors with no atom heavier than tellurium, r²SCAN's split-off energies were typically 5% under the measured ones (in Carrier and Wei, arXiv:cond-mat/0403409), while its gaps are usually too narrow, and its spin splittings have had only one test against measurement (Sakano et al., arXiv:1205.3005)."}, "notes": ["The bands, and so the gap, were made self-consistent with spin–orbit coupling, with no atom moved.", "Coordinates of k are in the reciprocal axes of the conventional cell.", "The remaining notes are on the crystal's structure and ground state.", "The gap in r²SCAN is typically 20 to 30% too narrow, by our tests."], "caution": "The crystal's structure or ground state is in some doubt; see the notes after the results.", "values": {"r²SCAN_gap_without_the_coupling_eV": 4.29, "r²SCAN_gap_with_the_coupling_eV": 4.28, "valence_top_at": "Γ", "conduction_bottom_at": "near k = (0.5, 0.17, 0)", "valence_spin_splitting_meV": 0, "valence_spin_splitting_coefficient_α_eV_Å": "under 0.05", "conduction_spin_splitting_meV": 7}, "measured": ["Measured on NaH3(SeO3)2 (P21/c): optical gap 4.9 eV (single crystal, 298 K, approximate value, optical absorption edge).", "Measured on NaH3(SeO3)2 (α, P21/c): optical gap 4.95 eV (single crystal, 293 K, optical absorption edge)."], "structure": {"cell": {"a": 5.544, "b": 7.912, "c": 14.648, "beta": 110.62}, "sites": [["Na", "2a", 0, 0.06, 0], ["Na", "2a", 0.0547, 0.373, 0.4868], ["H", "2a", 0.0317, 0.399, 0.1222], ["H", "2a", 0.0447, 0.1746, 0.642], ["H", "2a", 0.4795, 0.0283, 0.4527], ["H", "2a", 0.5324, 0.4357, 0.4407], ["H", "2a", 0.8729, 0.0212, 0.7638], ["H", "2a", 0.9626, 0.323, 0.2893], ["Se", "2a", 0.3403, 0.1925, 0.8403], ["Se", "2a", 0.3632, 0.3165, 0.2855], ["Se", "2a", 0.6057, 0.3345, 0.0887], ["Se", "2a", 0.6316, 0.1811, 0.6388], ["O", "2a", 0.0712, 0.1382, 0.8599], ["O", "2a", 0.1279, 0.289, 0.3428], ["O", "2a", 0.2327, 0.4817, 0.2175], ["O", "2a", 0.2954, 0.1242, 0.728], ["O", "2a", 0.3888, 0.1133, 0.544], ["O", "2a", 0.4627, 0.4896, 0.53], ["O", "2a", 0.5583, 0.0259, 0.9089], ["O", "2a", 0.6056, 0.3964, 0.3894], ["O", "2a", 0.7118, 0.389, 0.2051], ["O", "2a", 0.7484, 0.012, 0.1983], ["O", "2a", 0.8789, 0.1916, 0.5839], ["O", "2a", 0.9058, 0.3395, 0.0632]], "relaxed_in": "r²SCAN", "starting_structure": "a calculated one from the Materials Cloud three-dimensional crystals database, as copied in the data set Massive Atomic Diversity"}, "ground_state": {"method": "r²SCAN", "program": "dft", "energy_above_hull_meV_per_atom": 51, "magnetic_order": "none"}, "notes_on_the_results": {"notes": ["Without the coupling, neither edge is a threefold level that lies clear of the other bands, so no split-off energy is given.", "Spins at the valence edge: the band's two branches lie within 1 meV of each other. Near Γ they have no splitting that is linear in k, or one with a coefficient under 0.05 eV Å.", "Spins at the conduction edge: the band's two branches lie 6.6 meV apart. The edge lies 0.132 Å⁻¹ from the zone-boundary point k = (0.5, 0, 0), where time reversal makes them meet, and 17 meV lower than the band there. That is more than the splitting, so the edge has been moved by something else, and no linear coefficient describes it. Close to that point the band's branches part by 2αk, with α of 0.10 eV Å along [0 1 0] and next to nothing across it, which doesn't count as the edge's.", "The remaining notes are on the crystal's structure and ground state.", "The crystal lies 51 meV per atom above another structure of this formula, one from the Materials Project in space group Pc too but with its atoms arranged differently.", "Another structure of this formula, one from the Materials Project in space group P2_1/c, lies 23 meV per atom below the crystal."]}, "run_times": {"this_property": ["r²SCAN+SOC single point with band energies (48 atoms, 16 k-points, with a search for the band edges over many further k-points): 8.1 min on 16 vCPUs (Intel Xeon)."]}}